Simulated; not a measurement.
{"material": "amorphous Mg₀.₇Ta₀.₃O₁.₄₅ on GaN", "family": "amorphous insulators on GaN and silicon carbide", "design": {"channel": "GaN", "host": "Mg", "guest": "Ta", "share": 0.3, "nitrogen": 0}, "what": "one cell of amorphous Mg₀.₇Ta₀.₃O₁.₄₅", "formula": "Mg33Ta14O68", "method": "Quenched from the melt with the learned potential PET-MAD, which also gave the vibrations, and relaxed with its cell in r²SCAN (our DFT code). The gap with vibrations is from one snapshot, so its difference from the gap at rest is noisy. A gap is at Γ. It passes over one filled level for every 20 anions, and up to as many empty ones that are spread over fewer than ten atoms. The optical permittivity is from r²SCAN in VASP.", "check_against_measurements": {"summary": "Barriers for holes were compared with 18 photoemission values from three groups, mostly of simple oxides on GaN. A change of insulator within one group's values was 0.63 eV off, against 1.03 eV for predicting no change, but among the metal oxides alone it was hardly better than predicting no change. Barriers for electrons failed the same check (1.6 eV off, no better than no change), and oxynitrides, the interface's own dipole and the other properties are unchecked.", "properties": {"barrier for holes": {"bar": "missed, with an error in a change of 0.63 eV, where 0.5 was allowed and predicting no change gives 1.03", "least_change_taken_as_resolved": "0.65 eV"}}, "failed": {"barrier for electrons": "an error in a change of 1.63 eV, against a bar of 0.50 and 1.60 for predicting no change"}}, "known_limit": "Against 12 measured cases on GaN and SiC, ten of this method's conduction edges were within about 0.8 eV, as often high as low. MgO's was about 3 eV too low, and that of an oxide of Al and Ti 1.5 eV too high. So a change in the barrier for electrons between insulators was no better than predicting none.", "caveats": ["By our own rule, a cell is partly crystallised if its cations' strongest Bragg peak is over half a perfect crystal's. Glassy ones have 0.15 to 0.4 of it, and some lie between.", "The hybrid's gaps of these glasses can miss those of real films by about 2 eV either way. Silica's is 9.9 eV against a measured 8.9 (Afanas'ev and Stesmans, 2000), and MgO's barriers on GaN are 2.3 eV for holes and 0.1 for electrons, against a measured 1.2 and 2.8 (Supardan and colleagues, 2019)."], "quench_ps": 14.7, "partly_crystallised": false, "density_g_cm3": 5.228, "optical_permittivity_zz": 3.289, "gap_ev": {"r2scan": 4.233, "hse06": 5.269, "dielectric_dependent_pbe0": 6.524, "dielectric_dependent_pbe0_with_vibrations": 6.276}, "cations": {"Mg": {"anions_around": 4.848, "median_bond_angstrom": 2.03}, "Ta": {"anions_around": 5.857, "median_bond_angstrom": 1.988}}, "largest_force_left_ev_angstrom": 0.045, "structure_from_learned_potential": {"lattice_angstrom": [[11.217, 0.0, 0.0], [0.0, 11.217, 0.0], [0.0, 0.0, 11.217]], "sites_fractional": [["Ta", 0.8606, 0.9353, 0.6296], ["Mg", 0.1302, 0.0535, 0.7386], ["Mg", 0.5079, 0.8998, 0.0371], ["Mg", 0.0005, 0.6796, 0.578], ["Mg", 0.0695, 0.0345, 0.5007], ["O", 0.8197, 0.177, 0.2409], ["O", 0.8918, 0.31, 0.0415], ["O", 0.9088, 0.9201, 0.123], ["Mg", 0.7775, 0.4615, 0.5067], ["Ta", 0.0587, 0.9209, 0.0589], ["O", 0.4882, 0.003, 0.6179], ["O", 0.3396, 0.3557, 0.2448], ["Mg", 0.2277, 0.9708, 0.2932], ["O", 0.0699, 0.4867, 0.8632], ["O", 0.1345, 0.838, 0.1898], ["O", 0.955, 0.0919, 0.7656], ["O", 0.8974, 0.0824, 0.5365], ["O", 0.2623, 0.4011, 0.7279], ["O", 0.0821, 0.273, 0.268], ["Mg", 0.3638, 0.4856, 0.387], ["O", 0.4853, 0.5637, 0.2908], ["Mg", 0.2315, 0.8526, 0.8631], ["Mg", 0.7002, 0.1239, 0.1159], ["Mg", 0.7453, 0.8432, 0.1581], ["O", 0.6719, 0.8228, 0.9673], ["O", 0.4684, 0.5865, 0.9975], ["Ta", 0.7423, 0.391, 0.0171], ["O", 0.6621, 0.6776, 0.17], ["O", 0.6436, 0.2534, 0.9887], ["Mg", 0.4646, 0.7368, 0.3083], ["O", 0.0533, 0.8312, 0.9153], ["Mg", 0.7665, 0.6972, 0.7229], ["Mg", 0.9425, 0.4614, 0.7344], ["O", 0.4076, 0.7898, 0.1492], ["O", 0.8009, 0.471, 0.1662], ["O", 0.2134, 0.3689, 0.4475], ["O", 0.626, 0.1211, 0.4458], ["Ta", 0.3476, 0.6828, 0.0318], ["O", 0.2392, 0.592, 0.1302], ["Ta", 0.8805, 0.2144, 0.6608], ["O", 0.6161, 0.9721, 0.1595], ["Mg", 0.1654, 0.4359, 0.1621], ["O", 0.7298, 0.5225, 0.9188], ["Mg", 0.537, 0.0542, 0.3043], ["Mg", 0.993, 0.8578, 0.3126], ["O", 0.3983, 0.1919, 0.0096], ["O", 0.2386, 0.9199, 0.4631], ["O", 0.505, 0.249, 0.7246], ["O", 0.4398, 0.5765, 0.7487], ["Mg", 0.1762, 0.3524, 0.8703], ["Mg", 0.9272, 0.1789, 0.927], ["O", 0.7217, 0.9154, 0.5037], ["O", 0.0266, 0.9115, 0.6217], ["O", 0.1756, 0.1775, 0.8588], ["O", 0.0098, 0.3081, 0.6164], ["O", 0.7676, 0.575, 0.3693], ["Mg", 0.9847, 0.1251, 0.2249], ["Ta", 0.0322, 0.6464, 0.9124], ["O", 0.0434, 0.0963, 0.0555], ["O", 0.5976, 0.4311, 0.1183], ["O", 0.8495, 0.7772, 0.2886], ["O", 0.3966, 0.8141, 0.9178], ["O", 0.4804, 0.9048, 0.3778], ["O", 0.1779, 0.1332, 0.5897], ["O", 0.2148, 0.6716, 0.8988], ["Ta", 0.5268, 0.6241, 0.6137], ["Ta", 0.2338, 0.1523, 0.0188], ["O", 0.9212, 0.6406, 0.7881], ["Mg", 0.4863, 0.2971, 0.133], ["Mg", 0.9218, 0.3555, 0.2199], ["Mg", 0.7639, 0.7369, 0.431], ["O", 0.9413, 0.5182, 0.5648], ["O", 0.2229, 0.9762, 0.996], ["O", 0.2739, 0.9471, 0.7293], ["O", 0.3428, 0.1345, 0.4051], ["O", 0.452, 0.4928, 0.5366], ["O", 0.0814, 0.7401, 0.4216], ["Mg", 0.1861, 0.3007, 0.609], ["Mg", 0.262, 0.5756, 0.7522], ["Mg", 0.0215, 0.4198, 0.4375], ["Ta", 0.2462, 0.244, 0.3254], ["O", 0.0579, 0.0158, 0.3325], ["O", 0.8573, 0.3104, 0.8003], ["O", 0.1865, 0.3168, 0.0406], ["Ta", 0.718, 0.2417, 0.3706], ["O", 0.8238, 0.8611, 0.7846], ["O", 0.1705, 0.6739, 0.6385], ["O", 0.0413, 0.5139, 0.2721], ["O", 0.5942, 0.7893, 0.6881], ["O", 0.5844, 0.7149, 0.4592], ["O", 0.7307, 0.0544, 0.7114], ["O", 0.5469, 0.0074, 0.8785], ["Mg", 0.6043, 0.1547, 0.6193], ["Mg", 0.5197, 0.1857, 0.881], ["Mg", 0.6328, 0.6469, 0.9965], ["Mg", 0.4447, 0.8992, 0.7643], ["O", 0.5927, 0.2054, 0.2362], ["O", 0.8672, 0.3416, 0.39], ["O", 0.636, 0.3888, 0.3748], ["O", 0.7441, 0.2755, 0.5704], ["O", 0.6816, 0.5629, 0.636], ["O", 0.3991, 0.7655, 0.5793], ["O", 0.7912, 0.063, 0.9678], ["Mg", 0.4336, 0.3972, 0.6926], ["Mg", 0.1517, 0.662, 0.2681], ["O", 0.2969, 0.6631, 0.381], ["O", 0.2495, 0.1169, 0.195], ["Mg", 0.8908, 0.6129, 0.2284], ["Ta", 0.2394, 0.7586, 0.5085], ["Mg", 0.3214, 0.0398, 0.5702], ["Ta", 0.6435, 0.5282, 0.2571], ["Ta", 0.7127, 0.9617, 0.8688], ["Ta", 0.5611, 0.8807, 0.5252], ["O", 0.9668, 0.6433, 0.0594], ["O", 0.8518, 0.7653, 0.5794]]}, "structure_after_r2scan": {"lattice_angstrom": [[11.41, -0.274, -0.622], [-0.274, 11.316, -0.068], [-0.622, -0.068, 10.923]], "sites_fractional": [["Ta", 0.8645, 0.9424, 0.6225], ["Mg", 0.1338, 0.0623, 0.7437], ["Mg", 0.5188, 0.8841, 0.0205], ["Mg", 0.9863, 0.6648, 0.4993], ["Mg", 0.0431, 0.0665, 0.4884], ["O", 0.8251, 0.1863, 0.2546], ["O", 0.8914, 0.3043, 0.0361], ["O", 0.9125, 0.9073, 0.1044], ["Mg", 0.7657, 0.4669, 0.5197], ["Ta", 0.0545, 0.9384, 0.0402], ["O", 0.4715, 0.0169, 0.6112], ["O", 0.3715, 0.35, 0.2825], ["Mg", 0.2224, 0.0012, 0.3047], ["O", 0.077, 0.463, 0.9267], ["O", 0.1495, 0.8873, 0.1721], ["O", 0.9422, 0.1015, 0.7446], ["O", 0.8741, 0.1013, 0.5163], ["O", 0.2939, 0.4374, 0.7429], ["O", 0.0726, 0.2921, 0.2413], ["Mg", 0.378, 0.4937, 0.3943], ["O", 0.4977, 0.5708, 0.298], ["Mg", 0.2152, 0.8478, 0.8474], ["Mg", 0.7059, 0.1066, 0.1096], ["Mg", 0.751, 0.8228, 0.1324], ["O", 0.6614, 0.8002, 0.9494], ["O", 0.4363, 0.5631, 0.0013], ["Ta", 0.7373, 0.3729, 0.0335], ["O", 0.6743, 0.6438, 0.1419], ["O", 0.6569, 0.2273, 0.986], ["Mg", 0.4552, 0.7408, 0.3191], ["O", 0.0624, 0.8073, 0.9288], ["Mg", 0.8452, 0.6745, 0.7021], ["Mg", 0.9588, 0.4577, 0.7706], ["O", 0.4307, 0.7821, 0.1441], ["O", 0.8039, 0.4514, 0.1893], ["O", 0.2117, 0.3715, 0.4569], ["O", 0.6183, 0.0994, 0.4526], ["Ta", 0.343, 0.6818, 0.025], ["O", 0.2103, 0.6243, 0.1063], ["Ta", 0.8978, 0.2395, 0.6366], ["O", 0.6366, 0.9512, 0.151], ["Mg", 0.0586, 0.3492, 0.065], ["O", 0.7098, 0.4867, 0.9223], ["Mg", 0.5591, 0.0204, 0.2819], ["Mg", 0.9906, 0.867, 0.2823], ["O", 0.411, 0.1746, 0.0165], ["O", 0.2551, 0.9106, 0.4573], ["O", 0.5019, 0.2584, 0.732], ["O", 0.5142, 0.5943, 0.7851], ["Mg", 0.2289, 0.3962, 0.8933], ["Mg", 0.8927, 0.1717, 0.9052], ["O", 0.7353, 0.914, 0.4844], ["O", 0.0253, 0.9449, 0.6124], ["O", 0.2047, 0.2192, 0.8407], ["O", 0.0418, 0.34, 0.6559], ["O", 0.7541, 0.5823, 0.3799], ["Mg", 0.9776, 0.1394, 0.2029], ["Ta", 0.0578, 0.6323, 0.9662], ["O", 0.031, 0.1129, 0.0329], ["O", 0.589, 0.4021, 0.1208], ["O", 0.8438, 0.7781, 0.2873], ["O", 0.3826, 0.8088, 0.9096], ["O", 0.477, 0.9124, 0.3761], ["O", 0.1672, 0.1434, 0.5941], ["O", 0.2104, 0.6603, 0.8742], ["Ta", 0.5455, 0.6479, 0.6291], ["Ta", 0.2461, 0.1612, 0.0066], ["O", 0.9285, 0.6138, 0.8484], ["Mg", 0.479, 0.2782, 0.1667], ["Mg", 0.9272, 0.3682, 0.2877], ["Mg", 0.7498, 0.751, 0.4249], ["O", 0.9214, 0.5336, 0.6044], ["O", 0.188, 0.0021, 0.9388], ["O", 0.2645, 0.9476, 0.72], ["O", 0.298, 0.1424, 0.4128], ["O", 0.4606, 0.5111, 0.5579], ["O", 0.085, 0.7523, 0.382], ["Mg", 0.21, 0.2998, 0.6507], ["Mg", 0.2794, 0.6075, 0.7209], ["Mg", 0.0401, 0.4415, 0.5087], ["Ta", 0.2379, 0.2662, 0.3238], ["O", 0.0498, 0.0319, 0.3209], ["O", 0.8628, 0.307, 0.786], ["O", 0.2235, 0.3218, 0.0544], ["Ta", 0.7244, 0.2203, 0.3875], ["O", 0.8302, 0.8569, 0.7719], ["O", 0.1477, 0.6492, 0.593], ["O", 0.007, 0.5278, 0.3511], ["O", 0.582, 0.8255, 0.6915], ["O", 0.5722, 0.7446, 0.4758], ["O", 0.7022, 0.0244, 0.6826], ["O", 0.5422, 0.994, 0.8713], ["Mg", 0.594, 0.168, 0.628], ["Mg", 0.5153, 0.1686, 0.8812], ["Mg", 0.6051, 0.6172, 0.9539], ["Mg", 0.4256, 0.8924, 0.7467], ["O", 0.6028, 0.1782, 0.2379], ["O", 0.8901, 0.3223, 0.4541], ["O", 0.6601, 0.3712, 0.3708], ["O", 0.7311, 0.2731, 0.5768], ["O", 0.6959, 0.5906, 0.6344], ["O", 0.3691, 0.7315, 0.6224], ["O", 0.78, 0.0414, 0.9471], ["Mg", 0.4628, 0.4213, 0.723], ["Mg", 0.1254, 0.629, 0.2596], ["O", 0.2969, 0.6558, 0.3713], ["O", 0.2444, 0.1307, 0.1833], ["Mg", 0.8738, 0.6125, 0.2417], ["Ta", 0.2364, 0.7513, 0.4918], ["Mg", 0.3017, 0.045, 0.5721], ["Ta", 0.6373, 0.5205, 0.2493], ["Ta", 0.6961, 0.9311, 0.8415], ["Ta", 0.577, 0.9241, 0.5304], ["O", 0.9896, 0.6338, 0.115], ["O", 0.8774, 0.7726, 0.5639]]}, "run_times": ["r²SCAN and HSE06 on the channel's crystal in our DFT code (4 atoms): 11 s on 16 vCPUs (Intel Xeon).", "melt, quench and vibrations of the glass with PET-MAD, 6 runs (115 atoms): 2,219 to 2,625 s each on 4 vCPUs (AMD EPYC).", "r²SCAN relaxation of the glass in our DFT code, 6 runs (115 atoms): 159 to 523 s each on 16 vCPUs (AMD EPYC).", "levels of the glass in our DFT code, once with HSE06 and twice with dielectric-dependent PBE0, 6 runs (115 atoms): 299 to 588 s each on 16 vCPUs (AMD EPYC).", "melt and quench of the insulator on the channel with PET-MAD, 10 runs (292 atoms): 970 to 1,974 s each on 16 vCPUs (AMD EPYC, Intel Xeon).", "r²SCAN relaxation of the stack in our DFT code, 10 runs (382 atoms): 326 to 544 s each on 16 vCPUs (AMD EPYC)."]}